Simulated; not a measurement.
{"fragment": "CCN", "formula": "C2N", "face": "C54-TiSi₂(111)", "about": "Part of a survey of atoms and small clusters of C, B, Si and P, some with N or O, which a precursor or co-reactant might leave in the thermal atomic layer deposition of TiSi2 on itself. The slab was cut from the crystal at rev-vdW-DF2's lattice (a = 4.805, b = 8.267, c = 8.541 Å), and is 6.9 Å thick, with its lowest 42% of atoms held and Si outermost. In rev-vdW-DF2 it had the lowest surface energy of 26 endings of 9 low-index faces that aren't polar, each in its smallest cell, at chemical potentials midway between those of the film's equilibria with its two neighbouring solids. In rev-vdW-DF2's tests of this slab with Cl, CO and an adatom, a finer k-mesh than the energies' moved an energy of adsorption by up to 0.01 eV (1.1%), a wider cell (where the site was the same) by 0.006 eV (0.5%), and more held layers by 0.04 eV (3.5%), where the percentages are of those energies' mean size. The film is taken to be this form of the crystal, though it may grow in another, or be amorphous.", "method": "Plane-wave PAW DFT. rev-vdW-DF2 made the structures and vibrations, from starts that learned potentials proposed, and r²SCAN+rVV10, optB88-vdW and RPBE are single points on those structures. optB88-vdW is close kin to rev-vdW-DF2, so their agreement shows little, and RPBE has no dispersion, so it binds large fragments too weakly. A star marks what is adsorbed. Each fragment is alone in its cell on a clean face, where a film that grows is crowded and rough. Energies are electronic, with no zero-point energy unless they say so. The slab is Ti24Si48, with its lowest 30 atoms held, in a cell of 1.36 nm² by 20 Å, with a dipole correction. Its k-mesh is 2×2 shifted for structures and 3×3 for energies, which are extrapolated from a Gaussian smearing of 0.2 eV. Each energy had a search for lower electronic states. rev-vdW-DF2's also tested for a magnet, and the other methods have spin only where it found one. Free molecules and solids were relaxed in rev-vdW-DF2 too, in cells and meshes of their own, and each method has one cutoff for them and the slab. Atoms count as bonded within 1.22 times the sum of their covalent radii plus 0.1 Å, and hollows of different stacking aren't told apart. Wavenumbers are with the slab held still, so by the reduced mass the stretch of a bond to one of its atoms is too low, by up to about half where that atom is much the lighter.", "search": "The learned potential PET-MAD relaxed 112 starts, which were made by docking it at random sites. It then tried 64 changes to the lowest. Another learned potential relaxed 144 more starts. DFT relaxed 6 of the proposed structures. Its state came from none of those searches' starts, but from a second search or a saddle's descent.", "known_errors": ["Against 9 binding energies of H, O and small molecules on Ru, Rh and Ir, derived from measurements, the mean absolute error was 0.33 eV (29% of the mean size) in rev-vdW-DF2, 0.49 (43%) in r²SCAN+rVV10, 0.33 (29%) in optB88-vdW and 0.29 (25%) in RPBE. In rev-vdW-DF2, all of them were too strong. RPBE's error is mostly that of NH₃ and two alkanes, which it binds too weakly or not at all. In rev-vdW-DF2, 7 differences between them of over 0.2 eV (0.61 on average) were 25% off, and 100% had the right sign. So rev-vdW-DF2 missed our pass mark (0.2 eV and 25%, with differences under 50% off and 85% right in sign). Trends between faces are barely tested. No measured case had a halogen, a precursor or a large ligand, or was on Mo or a compound.", "No measured case had B, Si, P, a bare cluster or a C–C scission, and the error in an energy of formation grows with each atom.", "A random 75 early fragments were searched again, about three times as hard and from another seed. In rev-vdW-DF2 that found a state over 0.1 eV lower (3% of a mean formation energy) in 6 of them, by at most 0.8 eV. The larger ones among them had had about 50 to 65 starts on PET-MAD, where later ones have 112."], "formation_energy_eV": {"reaction": "2 CH4(g) + NH3(g) → CCN* + 5.5 H2(g)", "rev-vdW-DF2": 3.4, "r²SCAN+rVV10": 4.0, "optB88-vdW": 3.32, "RPBE": 4.52, "range": "1.20 eV, 31% of their mean size (0.68 eV without RPBE)", "signs": "agree"}, "in_rev-vdW-DF2": {"bonded": "C to 2 Si and 2 Ti; C to 1 Si and 2 Ti; N to 1 Si and 1 Ti", "bonds_to_the_slab_Å": {"C1–Si(s)": [1.9, 1.94], "C1–Ti(s)": [2.24, 2.54], "C2–Si(s)": [1.92], "C2–Ti(s)": [2.47, 2.48], "N3–Si(s)": [1.74], "N3–Ti(s)": [2.0]}, "own_bonds_Å": {"C1–C2": 1.48, "C2–N3": 1.39}, "bader_charge_e": -3.57, "bader_charges_e": {"C1": -1.62, "C2": -0.38, "N3": -1.56}, "work_function_eV": {"clean": 4.68, "with_it": 4.75}, "d_band_centre_of_the_bonded_atoms_when_clean_eV": 1.1, "largest_move_of_a_slab_atom_Å": 0.76, "wavenumbers_cm-1": "304 358 445 497 593 602 710 897 1116", "poses_and_their_eV_above_it_on_the_structures_mesh": [["C to 2 Si and 2 Ti; C to 1 Si and 2 Ti; N to 1 Si and 1 Ti", 0.0], ["C to 2 Si and 2 Ti; C to 2 Ti; N to 1 Si and 1 Ti", 0.24], ["C to 2 Si and 2 Ti; C to 1 Si and 1 Ti; N to 1 Si and 2 Ti", 0.33], ["C to 2 Si and 2 Ti; C to 1 Si and 1 Ti; N to 1 Si and 1 Ti", 0.71]], "structure_Å": "C1 0.00 0.00 0.13; C2 1.43 0.26 0.41; N3 2.38 -0.72 0.68; Ti(s) 0.65 0.59 -1.93; Ti(s) -2.28 -0.18 -0.98; Si(s) -0.30 -1.74 -0.57; Si(s) -0.84 1.75 0.14; Ti(s) 3.45 -0.22 -0.93; Si(s) 2.08 2.01 0.00; Si(s) 2.22 -2.38 0.17"}, "notes_on_the_results": {"doubts": ["It moves an atom of the slab by 0.76 Å, so it doesn't simply lie on the face as that was cut."]}, "run_times": ["a search for a fragment's poses with the learned potential PET-MAD (75 atoms): 348 s on 16 vCPUs (AMD EPYC).", "relaxations with a learned potential, and not DFT (75 atoms): 7 s on one shared H100.", "rev-vdW-DF2 relaxation of a slab, 7 runs (72 to 75 atoms): 25 to 166 s each on 16 vCPUs (AMD EPYC, Intel Xeon).", "rev-vdW-DF2 single point on a slab, with a search for lower electronic states, 3 runs (72 to 75 atoms): 29 to 257 s each on 16 vCPUs (AMD EPYC).", "r²SCAN+rVV10 single point on a slab, with a search for lower electronic states, 2 runs (72 to 75 atoms): 90 to 106 s each on 16 vCPUs (AMD EPYC).", "optB88-vdW single point on a slab, with a search for lower electronic states, 2 runs (72 to 75 atoms): 30 to 85 s each on 16 vCPUs (AMD EPYC, Intel Xeon).", "RPBE single point on a slab, with a search for lower electronic states, 2 runs (72 to 75 atoms): 27 to 65 s each on 16 vCPUs (AMD EPYC, Intel Xeon).", "rev-vdW-DF2 force constants of an adsorbate by finite differences in the DFT code (75 atoms): 598 s on 16 vCPUs (Intel Xeon)."]}